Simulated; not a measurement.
{"formula": "Hg3ZrS2Cl6", "space_group": "P2_1/c", "property": "electronic permittivity and Born charges", "method": {"name": "HSE06 perturbation theory, with the ions held, on the structure from r²SCAN+rVV10", "program": "dft", "known_error": "In our tests of HSE06 on 19 crystals without moments, the electronic permittivity was typically 2% from the measured one, and at worst 35% too low."}, "notes": ["Those differ slightly, which adds to the error of any difference between the runs, and can by itself fail a check.", "The indices and the reflectance, at normal incidence, hold well below the gap and above the vibrations, and the polarisability is by Clausius and Mossotti's relation. A single permittivity is a mean over directions, and the single index and the reflectance follow from the mean electronic permittivity. The principal indices are listed lowest first, and the birefringence is their spread.", "Tensors have x along a and y in the plane of a and b, and a Born tensor is that of the atom at its site's listed position, with a row for each direction of the field. An element's sites are numbered in the structure's order.", "The structure's stability wasn't tested in HSE06.", "The values leave out spin–orbit coupling.", "The remaining notes are on the crystal's structure and ground state.", "The gap of a halide in r²SCAN+rVV10 is typically 25 to 35% too narrow, by our tests."], "values": {"electronic_permittivity": 4.26, "refractive_index": 2.06, "principal_refractive_indices": [1.948, 2.114, 2.125], "birefringence": 0.177, "reflectance_below_the_gap": 0.121, "electronic_polarisability_Å3_per_formula_unit": 38.6, "electronic_permittivity_tensor": [[3.81, 0, -0.08], [0, 4.52, 0], [-0.08, 0, 4.46]], "born_charges_e": [{"site": "Hg1", "mean": 2.13, "tensor": [[1.77, -0.1, -0.34], [0.21, 2.03, -0.14], [0.41, -0.14, 2.59]]}, {"site": "Hg2", "mean": 1.91, "tensor": [[1.56, 0.14, 0.12], [-0.46, 2.35, 0.35], [-0.4, 0.28, 1.82]]}, {"site": "Zr", "mean": 5.35, "tensor": [[5.79, -0.59, -0.26], [0.39, 5.11, -0.09], [0.28, -0.09, 5.15]]}, {"site": "S", "mean": -1.07, "tensor": [[-0.36, 0.01, 0.03], [0.1, -1.46, 0.03], [0.07, -0.07, -1.37]]}, {"site": "Cl1", "mean": -1.58, "tensor": [[-2.01, 0.91, -0.59], [0.99, -1.45, 0.13], [-0.64, 0.13, -1.28]]}, {"site": "Cl2", "mean": -1.5, "tensor": [[-1.52, 0.16, 1.03], [0.08, -0.95, -0.26], [0.94, -0.24, -2.04]]}, {"site": "Cl3", "mean": -1.5, "tensor": [[-1.44, -0.86, -0.29], [-0.8, -2.06, -0.42], [-0.31, -0.41, -0.99]]}]}, "structure": {"cell": {"a": 6.546, "b": 7.337, "c": 12.95, "beta": 92.29}, "sites": [["Hg", "2a", 0, 0, 0], ["Hg", "4e", 0.0081, 0.1971, 0.2631], ["Zr", "2d", 0.5, 0, 0.5], ["S", "4e", 0.1633, 0.5435, 0.6688], ["Cl", "4e", 0.1738, 0.6432, 0.9397], ["Cl", "4e", 0.3544, 0.0548, 0.6702], ["Cl", "4e", 0.3697, 0.2049, 0.9342]], "relaxed_in": "r²SCAN+rVV10", "starting_structure": "a measured one from the Crystallography Open Database"}, "ground_state": {"method": "r²SCAN+rVV10", "program": "dft", "energy_above_hull_meV_per_atom": 0, "magnetic_order": "none"}, "notes_on_the_results": {"notes": ["The field's first k-mesh was too coarse, so HSE06's response is from a finer one.", "Light that passes straight through the layers has indices of 2.113 and 2.125, which differ by 0.013."]}, "run_times": {"this_property": ["HSE06 single point (24 atoms, 4 k-points): 12 s on 16 vCPUs (AMD EPYC).", "HSE06 DFPT permittivity and Born charges with their ground state (24 atoms, 4 k-points): 11 min on 16 vCPUs (AMD EPYC).", "r²SCAN DFPT permittivity and Born charges with their ground state (24 atoms, 4 k-points): 61 s on 16 vCPUs (AMD EPYC).", "r²SCAN DFPT permittivity and Born charges with their ground state (24 atoms, 18 k-points, further k-points of its own for the field's response): 87 s on 4 vCPUs (Intel Xeon 6975P-C).", "HSE06 DFPT permittivity and Born charges with their ground state (24 atoms, 18 k-points, further k-points of its own for the field's response): 4.4 min on 32 vCPUs (Intel Xeon).", "Together these used 5.7 vCPU-hours."]}}